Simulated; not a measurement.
{"formula": "CoNi7", "space_group": "P-6m2", "property": "Bader charges", "method": {"name": "r²SCAN, with Bader's analysis of the density", "program": "our DFT code", "known_error": "In our tests on over 100 crystals, our DFT code's and VASP's mean charges of an element differed by 0.01 e in the median, and by about 0.3 e at most, in perchlorates, where our DFT code's match a calculation with all the electrons."}, "notes": ["A Bader charge is not an oxidation state: in a salt it's usually smaller, and in an alloy it also counts how the atoms share the space.", "Our own script averages the atoms' charges, and gives any maximum of the density on a bond between two like atoms of a non-metal or metalloid to those atoms.", "Electrons between the atoms, as in an electride, count as an atom's unless the density has a maximum there.", "The remaining notes are on the crystal's structure and ground state.", "r²SCAN puts the magnetic metals Cr, Fe and Co too low in energy beside many of their compounds, so one that has been made can seem unstable, most of all where that element is among its competing phases.", "r²SCAN can give a metal moments that are too large, or that the real one lacks, and can choose the wrong order."], "caution": "The crystal's structure or ground state is in some doubt; see the notes after the results.", "structure": {"cell": {"a": 4.915, "c": 4.034}, "sites": [["Co", "1a", 0, 0, 0], ["Ni", "1d", "1/3", "2/3", 0.5], ["Ni", "3j", 0.4999, 0.5001, 0], ["Ni", "3k", 0.8335, 0.1665, 0.5]], "relaxed_in": "r²SCAN", "starting_structure": "a calculated one from the Alexandria database"}, "values": {"mean_charges_e": {"Co": 0.21, "Ni": -0.03}, "mean_basin_volumes_Å3": {"Co": 10.3, "Ni": 10.6}}, "ground_state": {"method": "r²SCAN", "program": "our DFT code", "energy_above_hull_meV_per_atom": 46, "magnetic_order": "ferromagnetic"}, "notes_on_the_results": {"notes": ["The remaining notes are on the crystal's structure and ground state.", "Another structure of this formula, one from Alexandria in space group Fm-3m, lies 35 meV per atom below the crystal."]}, "run_times": {"this_property": ["Our DFT code, r²SCAN single point with Bader charges (8 atoms, 1,200 k-points, spin-polarised): 2.4 min on 4 vCPUs (AMD EPYC)."]}}